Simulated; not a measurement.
{"formula": "K3Ac2BiSe6", "space_group": "C2/m", "property": "refractive index and optical absorption", "method": {"name": "r²SCAN+rVV10 by independent particles, moved to HSE06's gap, without excitons, local fields, phonons or spin–orbit coupling", "program": "dft", "known_error": "In our tests on 54 crystals with direct gaps over 1.2 eV, it missed the refractive index measured below the gap by 3% on average, while Abbe numbers were about a quarter too high, and absorption near the edge was often only half the measured."}, "notes": ["If p, d or f levels of Bi form a band edge, spin–orbit coupling mixes them, which can shrink the spread between polarisations.", "The onsets share the error of HSE06's gap. In our tests on 56 compounds of Tl, Pb or Bi, HSE06 without spin–orbit coupling missed the measured gap by 0.5 eV on average, and was usually too wide.", "Coordinates of k are in the reciprocal axes of the conventional cell.", "The remaining notes are on the crystal's structure and ground state.", "Without spin–orbit coupling, the gap in r²SCAN+rVV10 of a compound of Pb, Bi or Po can be far wider than the real one, as it is in PbTe and Bi₂Te₃.", "With spin–orbit coupling a gap in r²SCAN+rVV10 is usually too narrow, so it needn't be nearer the real one than the gap without."], "caution": "Some of these results are doubtful; see the notes after them.", "structure": {"cell": {"a": 7.715, "b": 13.362, "c": 8.024, "beta": 108.72}, "sites": [["K", "2a", 0, 0, 0], ["K", "4g", 0, 0.3337, 0], ["Bi", "2d", 0, 0.5, 0.5], ["Ac", "4h", 0, 0.1667, 0.5], ["Se", "4i", 0.2518, 0, 0.7196], ["Se", "8j", 0.2344, 0.3392, 0.7206]], "relaxed_in": "r²SCAN+rVV10", "starting_structure": "a calculated one from the Alexandria database"}, "values": {"refractive_index_at_long_wavelengths": 2.4, "electronic_permittivity": 5.76, "refractive_index_at_589_nm": 2.59, "refractive_index_at_589_nm_by_polarisation": {"perpendicular to the ab plane": 2.46, "along b": 2.65, "along a": 2.65}, "birefringence_at_long_wavelengths": 0.14, "birefringence_at_589_nm": 0.19, "abbe_number": 9.4, "onset_of_direct_absorption_at_1_per_μm_eV": 3.63, "onset_above_band_gap_eV": 0.09, "onset_of_direct_absorption_at_10_per_μm_eV": 3.69, "direct_absorption_at_589_nm_per_μm": 0, "efficiency_of_an_ideal_solar_cell_0.5_μm_thick_by_direct_absorption_percent": 0.8}, "ground_state": {"method": "r²SCAN+rVV10", "program": "dft", "energy_above_hull_meV_per_atom": 6, "magnetic_order": "none"}, "notes_on_the_results": {"notes": ["Every transition is moved up by 0.40 eV, which makes the least direct gap 3.63 eV, as in HSE06. The band gap in HSE06 is 3.54 eV, and without phonons nothing is absorbed between the two.", "The transition across r²SCAN+rVV10's least direct gap, at a point near k = (0, 0.67, 0), is allowed: its Kane energy 2|p|²/m is 1.52 eV, as a mean over polarisations.", "Some polarisation reaches 1 per μm at 3.63 eV, and at 3.71 eV all of them do, a spread of 0.08 eV. The first polarisation lies along b and the last nearly perpendicular to the ab plane, 90° apart.", "Up to 11 eV, the mean ε₂, smoothed by 0.1 eV, has peaks of 15 at 4.4 eV and 6.6 at 6.8 eV.", "Spin–orbit coupling, which is left out, narrows the least direct gap by 0.82 eV, and may move the onsets by as much. A solar cell's efficiency could be far from this one."]}, "run_times": {"this_property": ["HSE06 single point with band energies (12 atoms, 18 k-points, bands at 8 k-points): 44 s on 32 vCPUs (Intel Xeon).", "r²SCAN+rVV10 single point with independent-particle optics, 2 runs (12 atoms, 45 k-points): 1.7 min (1 k-point for the optics, 52 empty bands) and 28 min (92 empty bands, k·p interpolation between the k-points) on 4 vCPUs (Intel Xeon).", "Together these used 2.3 vCPU-hours."]}}